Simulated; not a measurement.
{"formula": "PbClF", "space_group": "P4/nmm", "property": "elastic stiffness", "method": {"name": "r²SCAN, from the stresses under strains of about 1% with the atoms relaxed, at 0 K", "program": "dft", "known_error": "In our tests of r²SCAN on semiconductors and insulators without moments, the bulk modulus was typically 6% from the measured one (167 crystals), and the shear modulus 4%, mostly too high (57)."}, "notes": ["The constants are the independent ones, in Voigt's notation, with x along a and y in the plane of a and b.", "The first three moduli are a polycrystal's, as Hill's means of Reuss's and Voigt's bounds, and they give the sound speeds and the Debye temperature. The hydrostatic bulk modulus is a single crystal's, in the limit of zero pressure. The minimum conductivity is Cahill's estimate of what vibrations alone would carry in the same solid fully disordered, at high temperature, and isn't the crystal's.", "An elastically stable crystal can still have unstable vibrations.", "The values leave out spin–orbit coupling.", "The remaining notes are on the crystal's structure and ground state.", "Without spin–orbit coupling, the gap in r²SCAN of a halide of Tl or Pb is typically about 10% too narrow.", "With spin–orbit coupling a gap in r²SCAN is usually too narrow, so it needn't be nearer the real one than the gap without."], "values": {"bulk_modulus_GPa": 54.4, "shear_modulus_GPa": 21.0, "young_modulus_GPa": 55.9, "poisson_ratio": 0.33, "elastically_stable": true, "elastic_constants_GPa": {"C11": 87.3, "C12": 44.4, "C13": 42.8, "C33": 63.2, "C44": 21.2, "C66": 30.0}, "density_g_per_cm3": 7.09, "hydrostatic_bulk_modulus_GPa": 53.6, "bulk_modulus_bounds_GPa": [53.6, 55.3], "shear_modulus_bounds_GPa": [20.4, 21.7], "universal_anisotropy_index": 0.34, "bulk_over_shear_modulus": 2.59, "young_moduli_along_x_y_z_GPa": [54.2, 54.2, 35.4], "linear_compressibilities_along_x_y_z_per_TPa": [4.38, 4.38, 9.89], "longitudinal_sound_speed_km_per_s": 3.41, "transverse_sound_speed_km_per_s": 1.72, "mean_sound_speed_km_per_s": 1.93, "debye_temperature_K": 210, "minimum_lattice_thermal_conductivity_W_per_m_K": 0.51}, "measured": ["Measured: density 7.12 g/cm³ (matlockite, specific gravity).", "Measured: density 7.05 g/cm³ (matlockite)."], "structure": {"origin_choice": 2, "cell": {"a": 4.108, "c": 7.262}, "sites": [["Pb", "2c", 0.25, 0.25, 0.2043], ["Cl", "2c", 0.25, 0.25, 0.6502], ["F", "2a", 0.75, 0.25, 0]], "relaxed_in": "r²SCAN", "starting_structure": "a measured one from the Crystallography Open Database"}, "ground_state": {"method": "r²SCAN", "program": "dft", "energy_above_hull_meV_per_atom": 0, "magnetic_order": "none"}, "run_times": {"this_property": ["r²SCAN relaxation in a fixed cell for the elastic constants, 5 runs (6 atoms, 150 k-points): from 8 s (1 step) to 20 s (5 steps) on 4 vCPUs (AMD EPYC), summing to 75 s."]}}